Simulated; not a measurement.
{"formula": "C4H13Cl2N5O2", "space_group": "C2/c", "property": "orbital make-up of the electronic states", "method": {"name": "r²SCAN+rVV10, with Löwdin's projections of the states", "program": "our DFT code", "known_error": "In our tests on 61 crystals, our DFT code and VASP agreed within 0.05 eV on a centre and 1 point on a share nine times in ten, but another choice of orbitals often changes a share by 10 to 60% of itself, and typically moves a centre by 0.1 eV, or by 0.3 for an early metal's d and 0.7 for a metal's p."}, "notes": ["Our DFT code projects the states on free atoms' orbitals, made orthogonal by Löwdin's method, and our own script averages over energy, so counts and shares are approximate.", "A shell's centre is the mean energy of the middle 80% of its filled states, over all its element's atoms, and its marks are the means around their 10% and 90% points. Its count includes its share of the bonds, so a formally empty shell has one too.", "What a shell has below the lowest energy that is counted, as in the 2s bands of N, O and F, is left out, so its count can be short.", "Energies are from the valence-band top, and states are counted down to −12 eV. A shell may have gaps between its marks, so its centre is a mean and needn't be a level. Weight in a distant band can pull a mark far out, and the centre too.", "The shares of the highest filled and the lowest empty state are means over any states that are degenerate with them. Those within 0.3 eV can differ, since a flatter band nearby can outweigh that state.", "The rest of the states lies in shells that aren't named, such as most elements' outer s, or in no orbital, as between the atoms.", "The remaining notes are on the crystal's structure and ground state.", "In a crystal of molecules, the gap in r²SCAN+rVV10 was typically 35 to 45% narrower than by G₀W₀ in our tests."], "values": {"filled_shells": {"C 2p": {"electrons_per_atom": 2.1, "centre_eV": -6.05, "lower_mark_eV": -9.7, "upper_mark_eV": -1.6}, "H 1s": {"electrons_per_atom": 0.4, "centre_eV": -7.45, "lower_mark_eV": -9.6, "upper_mark_eV": -4.9}, "O 2p": {"electrons_per_atom": 5.0, "centre_eV": -4.49, "lower_mark_eV": -7.9, "upper_mark_eV": -2.0}, "N 2p": {"electrons_per_atom": 3.6, "centre_eV": -5.72, "lower_mark_eV": -9.6, "upper_mark_eV": -1.2}, "Cl 3p": {"electrons_per_atom": 5.7, "centre_eV": -1.26, "lower_mark_eV": -1.9, "upper_mark_eV": -1.0}}, "shares_within_0.3_eV_of_the_valence_band_top_percent": {"C 2p": 48, "N 2p": 48, "Cl 3p": 3, "the rest": 1}, "shares_within_0.3_eV_of_the_conduction_band_bottom_percent": {"C 2p": 57, "N 2p": 35, "the rest": 7}, "shares_of_the_highest_filled_state_percent": {"N 2p": 50, "C 2p": 48, "Cl 3p": 1, "the rest": 1}, "shares_of_the_lowest_empty_state_percent": {"C 2p": 56, "N 2p": 34, "the rest": 9}}, "structure": {"cell": {"a": 13.697, "b": 8.398, "c": 9.258, "beta": 109.71}, "sites": [["C", "4e", 0, 0.0106, 0.25], ["C", "4e", 0, 0.6804, 0.25], ["C", "8f", 0.0596, 0.2351, 0.8785], ["H", "4e", 0, 0.5519, 0.25], ["H", "8f", 0.0463, 0.2299, 0.3434], ["H", "8f", 0.1058, 0.0112, 0.9693], ["H", "8f", 0.1252, 0.4211, 0.0183], ["H", "8f", 0.1648, 0.2316, 0.0949], ["H", "8f", 0.1594, 0.2955, 0.5712], ["H", "8f", 0.183, 0.3807, 0.4371], ["O", "8f", 0.1275, 0.3606, 0.4802], ["N", "4e", 0, 0.1664, 0.25], ["N", "8f", 0.0561, 0.0715, 0.8751], ["N", "8f", 0.1196, 0.3002, 0.0082], ["Cl", "8f", 0.2154, 0.053, 0.6773]], "relaxed_in": "r²SCAN+rVV10", "starting_structure": "a measured one from the Crystallography Open Database"}, "ground_state": {"method": "r²SCAN+rVV10", "program": "our DFT code", "energy_above_hull_meV_per_atom": 75, "magnetic_order": "none"}, "notes_on_the_results": {"notes": ["The remaining notes are on the crystal's structure and ground state.", "Its volume ends 5% smaller than in the measured structure from which it began. The calculation leaves out thermal and zero-point expansion."]}, "run_times": {"this_property": ["Our DFT code, r²SCAN+rVV10 single point with density of states (52 atoms, 48 k-points, 448-point k-mesh for the density of states): 87 s on 16 vCPUs (AMD EPYC)."]}}